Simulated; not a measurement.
{"formula": "Cs6HgCl8", "space_group": "R-3", "property": "band gap", "method": {"name": "HSE06, without phonons or spin–orbit coupling, but for the values that name the coupling", "program": "dft"}, "notes": ["The change that spin–orbit coupling makes to the gap is from HSE06 made self-consistent with it.", "Coordinates of k are in the reciprocal axes of the conventional cell."], "values": {"band_gap_eV": 4.4, "gap_type": "indirect", "valence_top_at": "zone-boundary point k = (0, 0, 1.5)", "conduction_bottom_at": "Γ", "least_direct_gap_eV": 4.44, "least_direct_gap_at": "Γ", "band_gap_with_spin_orbit_eV": 4.37, "least_direct_gap_with_spin_orbit_eV": 4.41}, "structure": {"cell": {"a": 9.794, "c": 19.684}, "sites": [["Cs", "18f", 0.02, 0.4099, 0.9162], ["Hg", "3a", 0, 0, 0], ["Cl", "6c", 0, 0, 0.3473], ["Cl", "18f", 0.009, 0.2339, 0.0777]], "relaxed_in": "r²SCAN+rVV10", "starting_structure": "a calculated one from the Alexandria database"}, "ground_state": {"method": "r²SCAN+rVV10", "program": "dft", "energy_above_hull_meV_per_atom": 41, "band_gap_eV": 3.55, "band_gap_with_spin_orbit_eV": 3.52, "magnetic_order": "none"}, "notes_on_the_results": {"on_the_method": {"known_error": "In our tests on ten ionic halides to which it gave 4 to 6 eV, HSE06 was 1.1 to 2.6 eV narrower than the measured band gap."}}, "run_times": {"this_property": ["HSE06 single point with band energies, 2 runs (15 atoms, bands at 2 k-points): 26 s (9 k-points) and 36 s (16 k-points) on 16 vCPUs (Intel Xeon).", "HSE06+SOC single point with band energies (15 atoms, 9 k-points, bands at 2 k-points): 2.9 min on 32 vCPUs (Intel Xeon).", "Together these used 1.8 vCPU-hours."]}}